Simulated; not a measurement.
{"formula": "RuPtZnAl", "space_group": "F-43m", "property": "relaxed structure and formation energy", "method": {"name": "r²SCAN", "program": "our DFT code", "known_error": "On alloys and other crystals with few anions or none in our tests, it missed measured formation enthalpies by 0.05 eV per atom and volumes by 1.5% on average. Its competing phases and elements may have used any of our builds. Put on one zero, their energies agreed within 0.13 meV per atom in nine of ten, but about one magnetic run in fifty ended in another state."}, "notes": ["A learned potential took the relaxation's first steps, and DFT finished it. No distortion of lower symmetry was looked for, except any that an order of spins or orbitals brings, so the crystal may be unstable against one.", "The values with spin–orbit coupling rest on a further run, with no atom moved. All the others leave it out. In our tests on six compounds, our DFT code and VASP differed by 0.01 eV per atom on average in the coupling's effect on the formation energy.", "The hull is built from a list of measured and predicted phases of these elements, in the same method. Most of those were relaxed by a learned potential and then loosely by DFT, which in a few left the potential's cell as it was.", "In our tests the cohesive energies of 22 transition metals missed by 0.4 eV per atom on average, and a compound carries its elements' errors in proportion.", "The states at the Fermi level are averaged over about 0.1 eV.", "The formation energy is relative to hcp Ru, fcc Pt, hcp Zn and fcc Al.", "Our list of phases has no other structure of this formula, so none was compared."], "structure": {"cell": {"a": 6.011}, "sites": [["Ru", "4a", 0, 0, 0], ["Pt", "4b", 0.5, 0.5, 0.5], ["Zn", "4c", 0.25, 0.25, 0.25], ["Al", "4d", 0.75, 0.75, 0.75]], "relaxed_in": "r²SCAN", "before_relaxation": {"source": "a calculated one from the Alexandria database", "space_group": "F-43m", "cell": {"a": 6.07}, "sites": [["Ru", "4a", 0, 0, 0], ["Pt", "4b", 0.5, 0.5, 0.5], ["Zn", "4c", 0.25, 0.25, 0.25], ["Al", "4d", 0.75, 0.75, 0.75]]}}, "values": {"formation_energy_eV_per_atom": -0.68, "energy_above_hull_meV_per_atom": 28, "cohesive_energy_eV_per_atom": 4.94, "band_gap_eV": 0.0, "states_at_fermi_level_per_eV_per_atom": 0.27, "unenhanced_sommerfeld_coefficient_mJ_per_K2_per_mol_of_atoms": 0.64, "density_g_per_cm3": 11.88, "volume_Å3_per_atom": 13.58, "magnetic_order": "none", "formation_energy_with_spin_orbit_eV_per_atom": -0.666, "band_gap_with_spin_orbit_eV": 0.0, "states_at_fermi_level_with_spin_orbit_per_eV_per_atom": 0.28, "dimensions_of_bonding": 3, "is_polar": false, "nearest_neighbours_Å": {"Pt–Al": 2.6, "Ru–Zn": 2.6}, "neighbours": {"Ru": "4 Zn at 2.60 Å, 4 Al at 2.60 Å and 6 Pt at 3.01 Å", "Pt": "4 Al at 2.60 Å, 4 Zn at 2.60 Å and 6 Ru at 3.01 Å", "Zn": "4 Ru at 2.60 Å, 4 Pt at 2.60 Å and 6 Al at 3.01 Å", "Al": "4 Pt at 2.60 Å, 4 Ru at 2.60 Å and 6 Zn at 3.01 Å"}, "lowest_mixture_of_other_formulas": [{"formula": "Ru3PtAl4", "space_group": "R-3m", "share_of_atoms": 0.5, "formation_energy_eV_per_atom": -0.906, "structure_is_by_analogy": true}, {"formula": "Pt7Zn12", "space_group": "Pbam", "share_of_atoms": 0.237, "formation_energy_eV_per_atom": -0.542, "structure_is_from": "the Materials Project"}, {"formula": "PtZn", "space_group": "P4/mmm", "share_of_atoms": 0.2, "formation_energy_eV_per_atom": -0.632, "structure_is_from": "the Materials Project"}, {"formula": "Ru", "share_of_atoms": 0.062}], "energy_above_that_mixture_meV_per_atom": 28}, "notes_on_the_results": {"notes": ["No lower state came from starting with parallel spins."]}, "run_times": {"relaxation_and_ground_state": ["The learned potential PET-MAD, first guess at the structure, which DFT may not use (4 atoms): 15 s on 4 vCPUs (AMD EPYC).", "Our DFT code, r²SCAN single point, 4 runs (4 atoms): from 5 s (8×8×8 k-mesh, light settings) to 8 s (6×6×6 k-mesh, spin-polarised) on 4 vCPUs (AMD EPYC), summing to 26 s.", "Our DFT code, r²SCAN relaxation, 2 runs (4 atoms, 4 steps): 8 s (9×9×9 k-mesh) and 13 s (16×16×16 k-mesh) on 4 vCPUs (AMD EPYC).", "Our DFT code, r²SCAN single point with band energies (4 atoms, 9×9×9 k-mesh, bands at 145 k-points): 8 s on 4 vCPUs (AMD EPYC).", "Our DFT code, r²SCAN single point with density of states (4 atoms, 14×14×14 k-mesh): 13 s on 4 vCPUs (AMD EPYC).", "Our DFT code, r²SCAN+SOC single point with density of states (4 atoms, 14×14×14 k-mesh): 12 s on 16 vCPUs (AMD EPYC).", "Together these used 8.7 vCPU-minutes."]}}